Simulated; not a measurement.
{"guest": "Ni", "face": "δ-Ni₂Si(100)", "about": "Ni in place of Si, from the face inwards. That bears on whether it gathers at the face of a growing film of Ni2Si, or is buried in it. The face was cut from the crystal with a = 5.02, b = 3.71, c = 7.04 Å, with Ni outermost.", "method": "Plane-wave PAW DFT in VASP 6.6.1, with its usual datasets at 450 eV. rev-vdW-DF2 made the structures, from the proposals of the learned potential PET-MAD. RPBE, BEEF-vdW and r²SCAN+rVV10 are single points on those, with all lengths scaled to each one's own lattice. The face is an ideal one, in a small cell with no other defect, and energies are electronic unless they say otherwise. The slab is Ni40Si20, 11.9 Å thick with its lowest 24 atoms held, in a cell of 0.52 nm² by 25.6 Å. Its k-mesh is 3×3 for structures and 4×5 shifted for energies, which are extrapolated from a Gaussian smearing of 0.2 eV, and have a dipole correction. The slab's runs have no spin, and each state was tested for a magnet from one start in rev-vdW-DF2. As the clean slab relaxed, an atom moved by 0.44 Å from the ideal cut. Against rev-vdW-DF2's, lengths are +1.2% in RPBE, +0.7% in BEEF-vdW, -0.9% in r²SCAN+rVV10. The guest is counted from ferromagnetic solid Ni, and the atom that it replaces from solid Si, which needn't be in equilibrium with this compound.", "search": "One Si atom was replaced in each of 3 of its planes. At each site, PET-MAD relaxed 32 starts up to 1.5 Å off the site, and DFT the lowest one or two that stayed within 2.4 Å of it and left the other atoms on theirs. Any structure in which whole planes of the film had slid was set aside, even if lower, since these values are for the unfaulted film. The guest may be lower between the atoms, on top of the face, or where a neighbour has filled the site, none of which is sought here, and nor is any barrier.", "known_errors": ["Our check against measurements, mostly quoted ones, had only lone atoms in pure metals, with no halogen and only two on a lattice site. It added the interstitials' zero-point energies. For the deepest H's energy against the enthalpy of solution in the bulk, in 14 cases (H), rev-vdW-DF2 was off by a mean 0.11 eV (24% of their mean size), and by 21% in the changes between them, which met our mark. The first figure is 42% in RPBE, 52% in BEEF-vdW and 23% in r²SCAN+rVV10. For the face's state against the deepest, beside the enthalpy of segregation, in 15 cases (C, S, Si and H), rev-vdW-DF2 was off by a mean 0.29 eV (23% of their mean size), and by 56% in the changes between them, which missed our mark. The first figure is 25% in RPBE, 25% in BEEF-vdW and 30% in r²SCAN+rVV10. Those on a lattice site were off by 0.70 eV (50%) and 0.75 eV (79%), against measurements that we had marked beforehand as weak.", "In random samples, the differences between a case's states and tops moved by a mean 0.01 eV (1% of their mean size) and at most 0.10 eV, in 174 cases, with two more k-points each way in rev-vdW-DF2. Lone atoms' formation energies then moved by a mean 0.01 eV (1% of their mean size) and at most 0.14 eV, in 171 cases. The Bader charges' grid wasn't tested.", "Our DFT code, a second code with its own datasets, differed on the energies between states and tops by a mean 0.02 eV (1% of their mean size) and at most 0.14 eV, in 122 cases, and in r²SCAN+rVV10 by a mean 0.02 eV (1% of their mean size) and at most 0.15 eV, in 122 cases. It didn't repeat the formation energies.", "On lattice sites, a larger slab moved those differences in rev-vdW-DF2 by a mean 0.11 eV (13% of their mean size) and at most 0.53 eV, in 18 cases, and the formation energies by a mean 0.09 eV (5% of their mean size) and at most 0.59 eV, in 20 cases.", "Between the atoms, a larger slab moved those differences in rev-vdW-DF2 by a mean 0.08 eV (4% of their mean size) and at most 0.37 eV, in 9 cases, and the formation energies by a mean 0.05 eV (4% of their mean size) and at most 0.20 eV, in 9 cases.", "With three times the starts, on the same potential, 1 of 119 states and 1 of 15 tops were new or over 0.05 eV lower."], "sites": [{"site_under_the_outermost_atoms_Å": 0.6, "the_guest_lies": "in the site", "formation_energy_eV": {"rev-vdW-DF2": 2.07, "RPBE": 1.99, "BEEF-vdW": 1.94, "r²SCAN+rVV10": 2.34, "range": "0.40 eV, 19% of their mean size", "signs": "agree"}, "energy_over_that_at_3.5_Å_eV": {"rev-vdW-DF2": 0.28, "RPBE": 0.26, "BEEF-vdW": 0.22, "r²SCAN+rVV10": 0.37, "range": "0.15 eV, 53% of their mean size", "signs": "agree"}, "in_rev-vdW-DF2": {"move_off_the_site_Å": 0.59, "height_over_the_clean_face's_outermost_atoms_Å": -1.19, "nearest_neighbours_Å": {"Ni": [2.32, 2.32, 2.35, 2.42, 2.42, 2.46, 2.46, 2.48, 2.6]}, "bader_charge_e": -0.06, "largest_move_of_a_film_atom_Å": 0.16, "it_and_its_neighbours_Å": "Ni 0.00 0.00 -1.19; Ni 1.99 -1.07 -0.69; Ni 0.24 2.25 -0.69; Ni -2.08 -1.10 -1.25; Ni -1.48 1.50 -2.40; Ni 0.40 -2.06 -2.40; Ni -0.26 -2.17 -0.07; Ni -1.94 1.01 -0.07; Ni 2.12 1.12 -1.83; Ni 0.39 0.20 -3.75"}}, {"site_under_the_outermost_atoms_Å": 3.1, "the_guest_lies": "in the site", "formation_energy_eV": {"rev-vdW-DF2": 2.07, "RPBE": 1.98, "BEEF-vdW": 1.97, "r²SCAN+rVV10": 2.28, "range": "0.31 eV, 15% of their mean size", "signs": "agree"}, "energy_over_that_at_3.5_Å_eV": {"rev-vdW-DF2": 0.28, "RPBE": 0.25, "BEEF-vdW": 0.25, "r²SCAN+rVV10": 0.3, "range": "0.05 eV, 19% of their mean size", "signs": "agree"}, "in_rev-vdW-DF2": {"move_off_the_site_Å": 0.03, "height_over_the_clean_face's_outermost_atoms_Å": -3.07, "nearest_neighbours_Å": {"Ni": [2.33, 2.36, 2.36, 2.39, 2.39, 2.41, 2.42, 2.42, 2.61, 2.61]}, "bader_charge_e": -0.06, "largest_move_of_a_film_atom_Å": 0.2, "it_and_its_neighbours_Å": "Ni 0.00 0.00 -3.07; Ni 2.06 1.09 -3.09; Ni -0.22 -2.23 -3.80; Ni -1.97 1.07 -3.80; Ni 1.47 -1.40 -1.80; Ni -0.32 2.00 -1.80; Ni -2.05 -1.08 -2.41; Ni -0.31 -0.16 -5.46; Ni -0.41 -0.22 -0.69; Ni 0.22 2.25 -4.39; Ni 1.98 -1.08 -4.39"}}, {"site_under_the_outermost_atoms_Å": 3.5, "the_guest_lies": "in the site", "formation_energy_eV": {"rev-vdW-DF2": 1.79, "RPBE": 1.73, "BEEF-vdW": 1.72, "r²SCAN+rVV10": 1.98, "range": "0.26 eV, 14% of their mean size", "signs": "agree"}, "in_rev-vdW-DF2": {"move_off_the_site_Å": 0.29, "height_over_the_clean_face's_outermost_atoms_Å": -3.8, "nearest_neighbours_Å": {"Ni": [2.36, 2.36, 2.36, 2.36, 2.38, 2.38, 2.4, 2.51, 2.68, 2.68], "Si": [2.82]}, "bader_charge_e": -0.05, "largest_move_of_a_film_atom_Å": 0.27, "it_and_its_neighbours_Å": "Ni 0.00 0.00 -3.80; Ni 2.08 1.10 -3.65; Ni -0.29 -0.15 -1.47; Ni -0.29 2.08 -4.88; Ni 1.55 -1.42 -4.88; Ni -1.97 1.07 -3.00; Ni -0.22 -2.23 -3.00; Ni -2.06 -1.09 -4.39; Ni -0.30 -0.16 -6.29; Ni 0.22 2.27 -2.39; Ni 2.00 -1.10 -2.39; Si 1.68 0.88 -5.89"}}], "doubts": ["Some of these results are doubtful; see the notes after them."], "notes_on_the_results": {"doubts": ["The clean slab may be a magnet, as its test with spin gave no usable energy."]}, "run_times": ["rev-vdW-DF2 single points on a crystal at several volumes in VASP, 3 runs (1 to 12 atoms): 356 to 1,033 s each on 16 vCPUs (AMD EPYC).", "RPBE single points on a crystal at several volumes in VASP, 3 runs (1 to 12 atoms): 23 to 621 s each on 16 vCPUs (AMD EPYC).", "BEEF-vdW single points on a crystal at several volumes in VASP, 3 runs (1 to 12 atoms): 380 to 1,097 s each on 16 vCPUs (AMD EPYC).", "r²SCAN+rVV10 single points on a crystal at several volumes in VASP, 3 runs (1 to 12 atoms): 106 to 1,146 s each on 16 vCPUs (AMD EPYC).", "a search with the learned potential PET-MAD, 4 runs (60 atoms): 56 to 80 s each on 16 vCPUs (AMD EPYC, Intel Xeon).", "rev-vdW-DF2 relaxation of a slab in VASP, with the learned potential PET-MAD choosing the steps, 5 runs (60 atoms): 491 to 1,276 s each on 16 vCPUs (AMD EPYC, Intel Xeon).", "rev-vdW-DF2 single point on a slab in VASP, with Bader's charges by critic2, 4 runs (60 atoms): 460 to 751 s each on 16 vCPUs (AMD EPYC, Intel Xeon).", "RPBE, BEEF-vdW and r²SCAN+rVV10 single points on a slab in VASP, 4 runs (60 atoms): 1,904 to 3,356 s each on 16 vCPUs (AMD EPYC).", "rev-vdW-DF2 test for spin in VASP, 4 runs (60 atoms): 5,848 to 10,151 s each on 16 vCPUs (AMD EPYC)."]}